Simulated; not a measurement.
{"formula": "Cu2MoSe4", "space_group": "P-42m", "property": "band gap", "method": {"name": "HSE06, without phonons or spin–orbit coupling, but for the values that name the coupling", "program": "dft", "known_error": "In our tests on nine compounds of Cu with an early transition metal, HSE06 was usually too wide, by 0.3 eV on average, and in two such oxides of Ag it was within 0.25."}, "values": {"band_gap_eV": 1.35, "gap_type": "indirect", "valence_top_at": "A", "conduction_bottom_at": "X", "least_direct_gap_eV": 1.81, "least_direct_gap_at": "M", "band_gap_with_spin_orbit_eV": 1.31}, "structure": {"cell": {"a": 5.497, "c": 5.48}, "sites": [["Cu", "2e", 0.5, 0, 0], ["Mo", "1a", 0, 0, 0], ["Se", "4n", 0.2441, 0.2441, 0.2566]], "relaxed_in": "r²SCAN+rVV10", "starting_structure": "a calculated one from the Alexandria database"}, "ground_state": {"method": "r²SCAN+rVV10", "program": "dft", "energy_above_hull_meV_per_atom": 45, "band_gap_eV": 0.83, "magnetic_order": "none"}, "notes_on_the_results": {"notes": ["The gap with spin–orbit coupling is HSE06's, less the 0.04 eV that the coupling takes from the gap in r²SCAN on this structure.", "The remaining notes are on the crystal's structure and ground state.", "Another structure of this formula, one built by analogy with a form of Cu₂WSe₄, in space group I-42m, lies 8 meV per atom below the crystal."]}, "run_times": {"this_property": ["HSE06 single point with band energies (7 atoms, 5×5×5 k-mesh, bands at 8 k-points): 30 s on 16 vCPUs (AMD EPYC).", "r²SCAN single point, 2 runs (7 atoms): 7 s (54 k-points) and 14 s (250 k-points) on 4 vCPUs (AMD EPYC).", "r²SCAN single point with band energies, 3 runs (7 atoms, 128 k-points): from 13 s (bands at 7 k-points) to 22 s (bands at 99 k-points) on 4 vCPUs (AMD EPYC), summing to 50 s.", "r²SCAN+SOC single point with band energies (7 atoms, 5×5×5 k-mesh, with a search for the band edges over many further k-points): 19 s on 16 vCPUs (AMD EPYC).", "Together these used 18 vCPU-minutes.", "Of these, the runs added for a study of the band edges with spin–orbit coupling (methods run: r²SCAN, r²SCAN+SOC) used 9.8 vCPU-minutes.", "A calculation may also rest on runs that weren't added for it."]}}